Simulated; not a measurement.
{"formula": "NaY(SeO3)2", "space_group": "Pna2_1", "property": "spin–orbit splittings at the band edges", "method": {"name": "r²SCAN with spin–orbit coupling", "program": "dft", "known_error": "In our tests on 11 semiconductors with no atom heavier than tellurium, r²SCAN's split-off energies were typically 5% under the measured ones (in Carrier and Wei, arXiv:cond-mat/0403409), while its gaps are usually too narrow, and its spin splittings have had only one test against measurement (Sakano et al., arXiv:1205.3005)."}, "notes": ["The bands, and so the gap, were made self-consistent with spin–orbit coupling, with no atom moved.", "Coordinates of k are in the reciprocal axes of the conventional cell.", "The remaining notes are on the crystal's structure and ground state.", "The gap in r²SCAN is typically 20 to 30% too narrow, by our tests."], "values": {"r²SCAN_gap_without_the_coupling_eV": 4.71, "r²SCAN_gap_with_the_coupling_eV": 4.7, "valence_top_at": "near k = (0.5, 0.5, 0.42)", "conduction_bottom_at": "near k = (0.5, 0.42, 0.33)", "valence_spin_splitting_meV": 0, "conduction_spin_splitting_meV": 20}, "structure": {"cell": {"a": 12.778, "b": 8.523, "c": 5.398}, "sites": [["Na", "4a", 0.1188, 0.0105, 0], ["Y", "4a", 0.0845, 0.6764, 0.4484], ["Se", "4a", 0.0816, 0.2651, 0.5027], ["Se", "4a", 0.2029, 0.4694, 0.9554], ["O", "4a", 0.0153, 0.1481, 0.7017], ["O", "4a", 0.0155, 0.4353, 0.5864], ["O", "4a", 0.028, 0.2186, 0.2267], ["O", "4a", 0.1732, 0.9059, 0.403], ["O", "4a", 0.1999, 0.6289, 0.7667], ["O", "4a", 0.215, 0.5482, 0.2451]], "relaxed_in": "r²SCAN", "starting_structure": "a measured one from the Crystallography Open Database"}, "ground_state": {"method": "r²SCAN", "program": "dft", "energy_above_hull_meV_per_atom": 0, "magnetic_order": "none"}, "notes_on_the_results": {"notes": ["Without the coupling, neither edge is a threefold level that lies clear of the other bands, so no split-off energy is given.", "Spins at the valence edge: the band's two branches lie within 1 meV of each other. The edge lies 0.097 Å⁻¹ from the zone-boundary point k = (0.5, 0.5, 0.5), where time reversal makes them meet, and 19 meV higher than the band there. That is more than the splitting, so the edge has been moved by something else, and no linear coefficient describes it.", "Spins at the conduction edge: the band's two branches lie 20 meV apart, with their spins along [1 0 0]. The edge is a valley away from the k-points at which time reversal makes them meet, so it has no linear coefficient."]}, "run_times": {"this_property": ["r²SCAN+SOC single point with band energies (40 atoms, 24 k-points, with a search for the band edges over many further k-points): 3.5 min on 16 vCPUs (AMD EPYC)."]}}